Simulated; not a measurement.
{"formula": "Mn2SiO4", "space_group": "Pnma", "property": "a calculation that gave no result", "of": {"calculation": "magnetocrystalline anisotropy", "settings": {"functional": "r2SCAN", "self-consistent": false}}, "method": {"name": "magnetocrystalline anisotropy, for the crystal as relaxed in r²SCAN+U (U = 1.7 eV on Mn)", "program": "dft"}, "notes": ["The remaining notes are on the crystal's structure and ground state.", "In our tests on oxides of divalent Mn or Ni, the gap in r²SCAN with a U was mostly too narrow, by up to 1.8 eV.", "r²SCAN+U can choose the wrong magnetic order, or give one to a crystal that really has none."], "structure": {"cell": {"a": 10.586, "b": 6.273, "c": 4.903}, "sites": [["Mn", "4a", 0, 0, 0], ["Mn", "4c", 0.219, 0.25, 0.486], ["Si", "4c", 0.4034, 0.25, 0.9269], ["O", "4c", 0.0467, 0.25, 0.7105], ["O", "4c", 0.4063, 0.25, 0.2575], ["O", "8d", 0.164, 0.5415, 0.2867]], "relaxed_in": "r²SCAN+U (U = 1.7 eV on Mn)", "starting_structure": "a measured one from the Crystallography Open Database"}, "ground_state": {"method": "r²SCAN+U", "program": "dft", "energy_above_hull_meV_per_atom": 0, "magnetic_order": "antiferromagnetic"}, "notes_on_the_results": {"notes": ["The anisotropy is not settled, since the spins' response to spin–orbit coupling comes out unstable. An unstable response may be the method's fault, or the calculated collinear order may be no minimum."]}, "run_times": {"this_calculation": ["r²SCAN single point with force-theorem magnetic anisotropy, stopped by an error, 3 runs (28 atoms, 32 k-points, spin-polarised): 38 to 75 s each on 16 vCPUs (AMD EPYC), summing to 2.6 min."]}}